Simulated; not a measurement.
{"pair": "Ru–Tl", "atomic_numbers": [44, 81], "series": ["Short-range repulsion between Ru and another atom", "Short-range repulsion between Tl and another atom"], "about": "The energy of two neutral atoms as they're pushed together, over that of the separate atoms in the same method. It sets how an ion scatters and slows in plasma etching, sputtering and implantation. Each value is that of the lowest electronic state found with the nuclei at rest. A real collision can be too fast to stay in that state, and can eject electrons, and in a solid the neighbours change the last few eV.", "method": "All-electron calculations in PySCF, spin-unrestricted, with scalar relativity (spin-free X2C), Gaussian nuclei, density fitting and no spin–orbit coupling. The basis is Dyall's uncontracted all-electron triple-zeta one, to which we added even-tempered diffuse functions, and d and f functions in its gaps. It has no counterpoise correction. Of the functionals, r²SCAN is the main one, and only ωB97M-V has a term for dispersion.", "search": "At each distance r²SCAN searched the spins and the numbers of filled σ, π, δ and φ orbitals, in the like double-zeta basis, with real orbitals and the symmetry C2v. It moved one electron at a time, tried the neighbouring distances' configurations and orbitals, and tried opposite spins on the two atoms. The other methods ranked up to twelve of its configurations within 2 eV of its lowest, in that basis. Its own lowest few and each of theirs were then run in the triple-zeta basis, where each method gives its lowest. They all start from r²SCAN's orbitals, so they can miss a state that it puts higher or lacks, as where Hartree–Fock would part the two spins further, or slide into another of the same symmetry. No solution's stability was tested, so one may be a saddle point, and too high. For each free atom, up to eight within 2 eV were run in every method. A d-block atom was also run from every high-spin filling of its s and d orbitals, and of their hybrids. Under about 100 eV, Hartree–Fock then made a like search of its own for the pair, and gives the lower of its two results. MP2 and CCSD(T) weren't run on that search's states.", "correlated_methods": "CCSD(T) is unrestricted MP2 in the triple-zeta basis, plus the difference between CCSD(T) and MP2 in the double-zeta one, without its highest empty orbitals. For the pair it's the lowest over the configurations that are lowest in r²SCAN, ωB97M-V or MP2. A run with an amplitude over 0.6 has broken down, and isn't counted, for the pair or for an atom. CCSD(T) also needs the same Hartree–Fock determinant in both bases. So under 100 eV it isn't given where a jump in the difference between their MP2 correlation energies suggests otherwise, as at about 0.2% of points. MP2 and CCSD(T) correlate the outer 27 of the 125 electrons, and are given only at distances where a gap still lies between those and the rest. In MP2 tests of four heavy pairs that freeze shallow shells, that raised the repulsion by up to 4% at 20 to 110 eV, and by up to 16% at a few eV.", "formulas": "ZBL, Kr–C and Molière aren't calculations of this pair. They're the general screened Coulomb formulas that simulators of sputtering and implantation use, with the last two on Firsov's screening length, as in SDTrimSP's manual (Mutzke et al., report IPP 2019-02).", "numerical_checks": "A sample of 89 pairs was searched again, about twice as widely. Atoms with open d shells are the hardest to search, and there is one such atom in 39 of those pairs, and two in 14. Of the sample's 1845 distances, the second search was over 0.05 eV lower at 5 (at worst by 0.08 eV, for Mg–La at 2.2 Å, or 4% of its energy of 2.11 eV), and the first at 4 (at worst by 0.12 eV, for Br–Zr at 2 Å, or 7.1% of its energy of -1.67 eV). At 24 test geometries of 12 pairs, a much finer grid, exact integrals on the same density, and dropping fewer nearly dependent functions each moved r²SCAN's repulsion by at most 0.004 eV, and at most 0.7%.", "lab_check": "This sort of pair hasn't been checked against measurements, which we have only for pairs of noble gases. Pairs of noble gases missed our check against 26 curves of 14 pairs, which were fitted to the scattering of fast beams between 1954 and 1974, and mostly come from one review (Leonas, Sov. Phys. Usp. 15, 266 (1973)). At the middles of those curves, from 0.4 to 78 eV, r²SCAN's closest approach is off by a mean 5.4% (the mark was 5%, the signed mean is +3.7% and the worst 13%), CCSD(T)'s by 5.4% and the ZBL formula's by 9.7%. In its changes between pairs, of a mean 0.61 Å, r²SCAN is off by 21% (the mark was a third), with the right sign in 219 of the 222 over 0.1 Å.", "doubts": ["All the methods lack spin–orbit coupling, which is strong in Tl. In rough tests of six pairs with W, Pt, Pb or Bi (smeared r²SCAN without spin, in the double-zeta basis), it raised the repulsion by 8 to 48% at 2 to 5 eV, and moved it by up to 5% near 35 eV, and by at most 0.6% over 200 eV. So the last few eV are probably too low, and the free atom's spin needn't be the real one's.", "Some of these results are doubtful; see the notes after them."], "free_atoms_in_r²SCAN": {"Ru": {"spin": 4, "highest_filled_level_eV": -4.29}, "Tl": {"spin": 1, "highest_filled_level_eV": -2.89}}, "energies_eV": [{"distance_Å": 0.4, "r²SCAN": 8028.9, "LDA": 8005.6, "PBE0": 8023.1, "ωB97M-V": 8027.9, "Hartree–Fock": 8042.4, "ZBL": 8689.0, "Kr–C": 7586.7, "Molière": 9170.0}, {"distance_Å": 0.45, "r²SCAN": 5598.0, "LDA": 5580.0, "PBE0": 5593.9, "ωB97M-V": 5597.5, "Hartree–Fock": 5607.8, "ZBL": 6125.7, "Kr–C": 5282.1, "Molière": 6634.1}, {"distance_Å": 0.5, "r²SCAN": 4014.9, "LDA": 3999.9, "PBE0": 4011.6, "ωB97M-V": 4014.4, "Hartree–Fock": 4023.2, "ZBL": 4417.9, "Kr–C": 3761.1, "Molière": 4872.1}, {"distance_Å": 0.6, "r²SCAN": 2217.8, "LDA": 2206.2, "PBE0": 2215.4, "ωB97M-V": 2217.4, "Hartree–Fock": 2225.1, "ZBL": 2422.3, "Kr–C": 2010.9, "Molière": 2713.2}, {"distance_Å": 0.7, "r²SCAN": 1284.2, "LDA": 1274.9, "PBE0": 1282.5, "ωB97M-V": 1284.0, "Hartree–Fock": 1291.1, "MP2": 1285.1, "CCSD(T)": 1286.6, "ZBL": 1400.2, "Kr–C": 1133.7, "Molière": 1557.1}, {"distance_Å": 0.8, "r²SCAN": 756.5, "LDA": 749.4, "PBE0": 755.3, "ωB97M-V": 756.4, "Hartree–Fock": 761.9, "MP2": 756.7, "CCSD(T)": 758.0, "ZBL": 842.1, "Kr–C": 663.7, "Molière": 912.7}, {"distance_Å": 0.9, "r²SCAN": 459.1, "LDA": 453.5, "PBE0": 458.2, "ωB97M-V": 459.0, "Hartree–Fock": 463.4, "MP2": 458.7, "CCSD(T)": 459.9, "ZBL": 522.6, "Kr–C": 399.2, "Molière": 543.6}, {"distance_Å": 1.0, "r²SCAN": 288.6, "LDA": 284.0, "PBE0": 287.9, "ωB97M-V": 288.4, "Hartree–Fock": 292.6, "MP2": 287.8, "CCSD(T)": 289.1, "ZBL": 333.2, "Kr–C": 244.9, "Molière": 327.8}, {"distance_Å": 1.1, "r²SCAN": 186.7, "LDA": 182.5, "PBE0": 186.2, "ωB97M-V": 186.5, "Hartree–Fock": 191.0, "MP2": 185.8, "CCSD(T)": 187.2, "ZBL": 217.4, "Kr–C": 152.4, "Molière": 199.7}, {"distance_Å": 1.2, "r²SCAN": 122.2, "LDA": 118.5, "PBE0": 122.0, "ωB97M-V": 122.3, "Hartree–Fock": 127.1, "MP2": 121.8, "CCSD(T)": 122.9, "ZBL": 144.9, "Kr–C": 95.97, "Molière": 122.7}, {"distance_Å": 1.3, "r²SCAN": 80.36, "LDA": 76.82, "PBE0": 80.32, "ωB97M-V": 80.54, "Hartree–Fock": 85.62, "MP2": 80.03, "CCSD(T)": 81.08, "ZBL": 98.41, "Kr–C": 60.94, "Molière": 75.87}, {"distance_Å": 1.4, "r²SCAN": 52.78, "LDA": 49.52, "PBE0": 52.87, "ωB97M-V": 53.04, "Hartree–Fock": 58.38, "MP2": 52.21, "CCSD(T)": 53.43, "ZBL": 68.02, "Kr–C": 38.98, "Molière": 47.21}, {"distance_Å": 1.5, "r²SCAN": 34.52, "LDA": 31.53, "PBE0": 34.69, "ωB97M-V": 34.76, "Hartree–Fock": 40.24, "MP2": 33.43, "CCSD(T)": 34.96, "ZBL": 47.75, "Kr–C": 25.08, "Molière": 29.53}, {"distance_Å": 1.6, "r²SCAN": 22.38, "LDA": 19.64, "PBE0": 22.56, "ωB97M-V": 22.51, "Hartree–Fock": 27.28, "MP2": 20.66, "CCSD(T)": 22.51, "ZBL": 33.99, "Kr–C": 16.21, "Molière": 18.55}, {"distance_Å": 1.8, "r²SCAN": 8.39, "LDA": 6.425, "PBE0": 8.763, "ωB97M-V": 8.636, "Hartree–Fock": 12.23, "MP2": 7.217, "CCSD(T)": 8.791, "ZBL": 17.86, "Kr–C": 6.856, "Molière": 7.403}, {"distance_Å": 2.0, "r²SCAN": 2.005, "LDA": 0.519, "PBE0": 2.372, "ωB97M-V": 2.461, "Hartree–Fock": 5.373, "MP2": 1.715, "ZBL": 9.748, "Kr–C": 2.937, "Molière": 2.992}, {"distance_Å": 2.2, "r²SCAN": -0.576, "LDA": -1.826, "PBE0": -0.232, "ωB97M-V": -0.149, "Hartree–Fock": 2.266, "MP2": -1.141, "CCSD(T)": -0.242, "ZBL": 5.477, "Kr–C": 1.271, "Molière": 1.221}, {"distance_Å": 2.4, "r²SCAN": -1.432, "LDA": -2.681, "PBE0": -1.144, "ωB97M-V": -1.084, "Hartree–Fock": 0.764, "MP2": -1.812, "ZBL": 3.144, "Kr–C": 0.555, "Molière": 0.503}], "closest_approach": {"about": "The turning point of a head-on collision with that energy in the centre-of-mass frame, by interpolating each method's energies.", "values": [{"energy_eV": 1, "distance_Å": {"r²SCAN": 2.057, "LDA": 1.974, "PBE0": 2.081, "ωB97M-V": 2.088, "Hartree–Fock": 2.354, "MP2": 2.036, "ZBL": 2.83, "Kr–C": 2.258, "Molière": 2.245}, "formulas'_errors_in_%_of_r²SCAN's_distance": {"ZBL": 37.6, "Kr–C": 9.8, "Molière": 9.1}, "of_the_methods_but_Hartree–Fock": {"spread_in_%_of_r²SCAN's_distance": 5.5, "against_ZBL": "all stop the atoms closer together"}}, {"energy_eV": 3, "distance_Å": {"r²SCAN": 1.954, "LDA": 1.894, "PBE0": 1.97, "ωB97M-V": 1.974, "Hartree–Fock": 2.139, "MP2": 1.939, "ZBL": 2.417, "Kr–C": 1.995, "Molière": 1.999}, "formulas'_errors_in_%_of_r²SCAN's_distance": {"ZBL": 23.7, "Kr–C": 2.1, "Molière": 2.3}, "of_the_methods_but_Hartree–Fock": {"spread_in_%_of_r²SCAN's_distance": 4.1, "against_ZBL": "all stop the atoms closer together"}}, {"energy_eV": 10, "distance_Å": {"r²SCAN": 1.767, "LDA": 1.728, "PBE0": 1.774, "ωB97M-V": 1.771, "Hartree–Fock": 1.85, "MP2": 1.741, "CCSD(T)": 1.775, "ZBL": 1.991, "Kr–C": 1.712, "Molière": 1.734}, "formulas'_errors_in_%_of_r²SCAN's_distance": {"ZBL": 12.7, "Kr–C": -3.1, "Molière": -1.9}, "of_the_methods_but_Hartree–Fock": {"spread_in_%_of_r²SCAN's_distance": 2.7, "against_ZBL": "all stop the atoms closer together"}}, {"energy_eV": 30, "distance_Å": {"r²SCAN": 1.533, "LDA": 1.511, "PBE0": 1.534, "ωB97M-V": 1.534, "Hartree–Fock": 1.576, "MP2": 1.523, "CCSD(T)": 1.535, "ZBL": 1.638, "Kr–C": 1.459, "Molière": 1.497}, "formulas'_errors_in_%_of_r²SCAN's_distance": {"ZBL": 6.8, "Kr–C": -4.8, "Molière": -2.4}, "of_the_methods_but_Hartree–Fock": {"spread_in_%_of_r²SCAN's_distance": 1.6, "against_ZBL": "all stop the atoms closer together"}}, {"energy_eV": 100, "distance_Å": {"r²SCAN": 1.248, "LDA": 1.239, "PBE0": 1.248, "ωB97M-V": 1.248, "Hartree–Fock": 1.26, "MP2": 1.247, "CCSD(T)": 1.25, "ZBL": 1.296, "Kr–C": 1.191, "Molière": 1.242}, "formulas'_errors_in_%_of_r²SCAN's_distance": {"ZBL": 3.8, "Kr–C": -4.6, "Molière": -0.4}, "of_the_methods_but_Hartree–Fock": {"spread_in_%_of_r²SCAN's_distance": 0.8, "against_ZBL": "all stop the atoms closer together"}}, {"energy_eV": 300, "distance_Å": {"r²SCAN": 0.991, "LDA": 0.988, "PBE0": 0.991, "ωB97M-V": 0.991, "Hartree–Fock": 0.994, "MP2": 0.991, "CCSD(T)": 0.992, "ZBL": 1.024, "Kr–C": 0.958, "Molière": 1.018}, "formulas'_errors_in_%_of_r²SCAN's_distance": {"ZBL": 3.3, "Kr–C": -3.4, "Molière": 2.7}, "of_the_methods_but_Hartree–Fock": {"spread_in_%_of_r²SCAN's_distance": 0.4, "against_ZBL": "all stop the atoms closer together"}}, {"energy_eV": 1000, "distance_Å": {"r²SCAN": 0.747, "LDA": 0.745, "PBE0": 0.746, "ωB97M-V": 0.747, "Hartree–Fock": 0.748, "MP2": 0.747, "CCSD(T)": 0.747, "ZBL": 0.765, "Kr–C": 0.723, "Molière": 0.783}, "formulas'_errors_in_%_of_r²SCAN's_distance": {"ZBL": 2.5, "Kr–C": -3.2, "Molière": 4.8}, "of_the_methods_but_Hartree–Fock": {"spread_in_%_of_r²SCAN's_distance": 0.2, "against_ZBL": "all stop the atoms closer together"}}, {"energy_eV": 3000, "distance_Å": {"r²SCAN": 0.548, "LDA": 0.547, "PBE0": 0.547, "ωB97M-V": 0.548, "Hartree–Fock": 0.548, "ZBL": 0.563, "Kr–C": 0.535, "Molière": 0.582}, "formulas'_errors_in_%_of_r²SCAN's_distance": {"ZBL": 2.9, "Kr–C": -2.3, "Molière": 6.4}, "of_the_methods_but_Hartree–Fock": {"spread_in_%_of_r²SCAN's_distance": 0.1, "against_ZBL": "all stop the atoms closer together"}}]}, "momentum_transfer_cross_section": {"about": "The classical scattering integral of 1 − cos θ over the impact area, at that energy in the centre-of-mass frame, by our own quadrature. A calculated curve counts only where it's positive, so the pair's attraction is left out. The nuclear stopping is the energy that the moving atom loses to one at rest, integrated over the impact area, and so is that area times half its loss in a head-on collision. It's for the elements' mean masses, and leaves out electronic stopping.", "values": [{"energy_eV": 100, "area_Å²": {"r²SCAN": 5.6, "LDA": 5.51, "PBE0": 5.6, "ωB97M-V": 5.6, "MP2": 5.58, "CCSD(T)": 5.62, "ZBL": 6.05, "Kr–C": 5.03, "Molière": 5.41}, "formulas'_errors_in_%_of_r²SCAN's_area": {"ZBL": 8.0, "Kr–C": -10.2, "Molière": -3.5}, "nuclear_stopping": {"Ru on Tl": {"energy_in_the_laboratory_eV": 149, "eV_Å²": {"r²SCAN": 371.0, "ZBL": 401.0}}, "Tl on Ru": {"energy_in_the_laboratory_eV": 302, "eV_Å²": {"r²SCAN": 750.0, "ZBL": 810.0}}}}, {"energy_eV": 300, "area_Å²": {"r²SCAN": 3.63, "LDA": 3.6, "PBE0": 3.62, "ωB97M-V": 3.63, "MP2": 3.63, "CCSD(T)": 3.63, "ZBL": 3.85, "Kr–C": 3.34, "Molière": 3.71}, "formulas'_errors_in_%_of_r²SCAN's_area": {"ZBL": 6.0, "Kr–C": -8.0, "Molière": 2.3}, "nuclear_stopping": {"Ru on Tl": {"energy_in_the_laboratory_eV": 448, "eV_Å²": {"r²SCAN": 720.0, "ZBL": 763.0}}, "Tl on Ru": {"energy_in_the_laboratory_eV": 907, "eV_Å²": {"r²SCAN": 1460.0, "ZBL": 1540.0}}}}, {"energy_eV": 1000, "area_Å²": {"r²SCAN": 2.09, "LDA": 2.09, "PBE0": 2.09, "ωB97M-V": 2.09, "MP2": 2.1, "CCSD(T)": 2.1, "ZBL": 2.21, "Kr–C": 1.97, "Molière": 2.28}, "formulas'_errors_in_%_of_r²SCAN's_area": {"ZBL": 5.5, "Kr–C": -6.2, "Molière": 8.6}, "nuclear_stopping": {"Ru on Tl": {"energy_in_the_laboratory_eV": 1495, "eV_Å²": {"r²SCAN": 1390.0, "ZBL": 1460.0}}, "Tl on Ru": {"energy_in_the_laboratory_eV": 3022, "eV_Å²": {"r²SCAN": 2800.0, "ZBL": 2960.0}}}}, {"energy_eV": 3000, "area_Å²": {"r²SCAN": 1.18, "LDA": 1.18, "PBE0": 1.18, "ωB97M-V": 1.18, "ZBL": 1.24, "Kr–C": 1.11, "Molière": 1.32}, "formulas'_errors_in_%_of_r²SCAN's_area": {"ZBL": 5.0, "Kr–C": -5.6, "Molière": 11.9}, "nuclear_stopping": {"Ru on Tl": {"energy_in_the_laboratory_eV": 4484, "eV_Å²": {"r²SCAN": 2340.0, "ZBL": 2460.0}}, "Tl on Ru": {"energy_in_the_laboratory_eV": 9066, "eV_Å²": {"r²SCAN": 4740.0, "ZBL": 4980.0}}}}]}, "electronic_states": {"about": "In r²SCAN. The screening is the energy as a share of the bare nuclei's repulsion. The spin is the excess of electrons with one spin over those with the other, or 2S. Where S² is well over S(S + 1), the determinant mixes several spin states, and its spin needn't be the true ground state's. Other methods' spins are given where their lowest configuration's differs. A dipole is positive if the second atom's end is. The next configuration's energy is over the lowest's, and is given only where one that was run lies within 1 eV. It has to differ in its numbers of σ, π, δ or φ electrons, or of doubly filled orbitals.", "values": [{"distance_Å": 0.4, "screening": 0.0626, "electrons": "43 σ, 50 π, 24 δ, 8 φ", "spin": 3, "S²": 3.76, "highest_filled_level_eV": -3.95, "dipole_D": 0.44, "next_configuration_eV": 0.59, "starts_tried": 23}, {"distance_Å": 0.45, "screening": 0.0491, "electrons": "44 σ, 50 π, 24 δ, 7 φ", "spin": 3, "S²": 3.78, "highest_filled_level_eV": -3.95, "dipole_D": -1.69, "next_configuration_eV": 0.22, "starts_tried": 24}, {"distance_Å": 0.5, "screening": 0.0391, "electrons": "44 σ, 52 π, 24 δ, 5 φ", "spin": 1, "S²": 0.75, "highest_filled_level_eV": -4.87, "dipole_D": -5.95, "starts_tried": 20}, {"distance_Å": 0.6, "screening": 0.0259, "electrons": "45 σ, 52 π, 24 δ, 4 φ", "spin": 1, "S²": 0.75, "highest_filled_level_eV": -5.15, "dipole_D": -1.3, "starts_tried": 9}, {"distance_Å": 0.7, "screening": 0.0175, "electrons": "45 σ, 52 π, 24 δ, 4 φ", "spin": 1, "S²": 0.76, "highest_filled_level_eV": -5.26, "dipole_D": -1.33, "starts_tried": 7}, {"distance_Å": 0.8, "screening": 0.0118, "electrons": "45 σ, 52 π, 24 δ, 4 φ", "spin": 1, "S²": 0.76, "highest_filled_level_eV": -5.36, "dipole_D": -1.14, "starts_tried": 6}, {"distance_Å": 0.9, "screening": 0.00805, "electrons": "45 σ, 52 π, 24 δ, 4 φ", "spin": 1, "S²": 0.76, "highest_filled_level_eV": -5.56, "dipole_D": -1.26, "starts_tried": 8}, {"distance_Å": 1.0, "screening": 0.00562, "electrons": "45 σ, 52 π, 24 δ, 4 φ", "spin": 1, "S²": 0.76, "highest_filled_level_eV": -5.75, "dipole_D": -1.88, "starts_tried": 13}, {"distance_Å": 1.1, "screening": 0.004, "electrons": "45 σ, 52 π, 24 δ, 4 φ", "spin": 1, "S²": 0.76, "highest_filled_level_eV": -5.51, "dipole_D": -2.59, "next_configuration_eV": 0.8, "starts_tried": 14}, {"distance_Å": 1.2, "screening": 0.00286, "electrons": "45 σ, 52 π, 24 δ, 4 φ", "spin": 1, "S²": 1.1, "highest_filled_level_eV": -5.01, "dipole_D": -1.74, "next_configuration_eV": 0.8, "starts_tried": 14}, {"distance_Å": 1.3, "screening": 0.00204, "electrons": "45 σ, 52 π, 24 δ, 4 φ", "spin": 1, "S²": 0.87, "highest_filled_level_eV": -4.65, "dipole_D": -1.31, "starts_tried": 15}, {"distance_Å": 1.4, "screening": 0.00144, "electrons": "45 σ, 52 π, 24 δ, 4 φ", "spin": 1, "S²": 0.78, "highest_filled_level_eV": -4.41, "dipole_D": -0.99, "starts_tried": 14}, {"distance_Å": 1.5, "screening": 0.00101, "electrons": "45 σ, 52 π, 24 δ, 4 φ", "spin": 1, "S²": 0.76, "highest_filled_level_eV": -4.25, "dipole_D": -0.96, "starts_tried": 14}, {"distance_Å": 1.6, "screening": 0.000698, "electrons": "45 σ, 52 π, 24 δ, 4 φ", "spin": 1, "S²": 0.75, "highest_filled_level_eV": -3.76, "dipole_D": -0.94, "spin_in_other_methods": {"Hartree–Fock": 3}, "next_configuration_eV": 0.4, "starts_tried": 17}, {"distance_Å": 1.8, "screening": 0.000294, "electrons": "46 σ, 52 π, 23 δ, 4 φ", "spin": 3, "S²": 3.78, "highest_filled_level_eV": -4.07, "dipole_D": 0.33, "spin_in_other_methods": {"LDA": 1, "ωB97M-V": 1, "MP2": 1, "CCSD(T)": 1}, "next_configuration_eV": 0.17, "starts_tried": 22}, {"distance_Å": 2.0, "screening": 7.81e-05, "electrons": "46 σ, 52 π, 23 δ, 4 φ", "spin": 3, "S²": 3.79, "highest_filled_level_eV": -4.19, "dipole_D": 0.42, "spin_in_other_methods": {"LDA": 1, "ωB97M-V": 1}, "next_configuration_eV": 0.25, "starts_tried": 20}, {"distance_Å": 2.2, "screening": -2.47e-05, "electrons": "46 σ, 52 π, 23 δ, 4 φ", "spin": 3, "S²": 3.79, "highest_filled_level_eV": -3.82, "dipole_D": 0.52, "spin_in_other_methods": {"Hartree–Fock": 5}, "next_configuration_eV": 0.37, "starts_tried": 21}, {"distance_Å": 2.4, "screening": -6.69e-05, "electrons": "46 σ, 52 π, 23 δ, 4 φ", "spin": 3, "S²": 3.81, "highest_filled_level_eV": -3.57, "dipole_D": 0.75, "next_configuration_eV": 0.01, "starts_tried": 20}]}, "convergence_with_the_basis": [{"distance_Å": 0.6, "r²SCAN_eV": {"double_zeta": 2241.7, "triple_zeta": 2217.8, "quadruple_zeta": 2209.9}, "triple_over_quadruple_in_%": 0.4}, {"distance_Å": 1.0, "r²SCAN_eV": {"double_zeta": 294.6, "triple_zeta": 288.6, "quadruple_zeta": 286.6}, "triple_over_quadruple_in_%": 0.7}, {"distance_Å": 1.5, "r²SCAN_eV": {"double_zeta": 35.37, "triple_zeta": 34.52, "quadruple_zeta": 34.41}, "triple_over_quadruple_in_%": 0.3}, {"distance_Å": 2.0, "r²SCAN_eV": {"double_zeta": 2.06, "triple_zeta": 2.005, "quadruple_zeta": 1.988}, "triple_over_quadruple_in_%": 0.9}], "against_VASP": {"about": "How close VASP's PAW files can come. These are other runs than those above: r²SCAN without spin and with Fermi smearing of 0.3 eV, for the pair and its atoms, so that both codes treat spin and occupations alike. The values are free energies. VASP had its PBE-made files, a cubic box of 11 Å and the stated cutoff. Its error is against PySCF with all electrons, and includes those of its frozen cores, its overlapping spheres, its cutoff and its box, and that of PySCF's basis. The box's reached 3.5% in tests with Cs, at 3 eV. VASP's error is given as a percentage only where the all-electron repulsion is over 3 eV. A null is a run that didn't converge or finish, as VASP's may not where its spheres overlap far.", "values": [{"distance_Å": 1.1, "all_electrons_eV": 185.5, "VASP_eV": {"Ru and Tl at 400 eV": 7.186, "Ru_pv and Tl_d at 400 eV": 122.8, "Ru_sv_GW and Tl_sv_GW at 900 eV": 210.4}, "error_in_%": {"Ru and Tl at 400 eV": -96.1, "Ru_pv and Tl_d at 400 eV": -33.8, "Ru_sv_GW and Tl_sv_GW at 900 eV": 13.5}}, {"distance_Å": 1.2, "all_electrons_eV": 121.1, "VASP_eV": {"Ru and Tl at 400 eV": 3.432, "Ru_pv and Tl_d at 400 eV": 83.07, "Ru_sv_GW and Tl_sv_GW at 900 eV": 132.2}, "error_in_%": {"Ru and Tl at 400 eV": -97.2, "Ru_pv and Tl_d at 400 eV": -31.4, "Ru_sv_GW and Tl_sv_GW at 900 eV": 9.2}}, {"distance_Å": 1.3, "all_electrons_eV": 79.17, "VASP_eV": {"Ru and Tl at 400 eV": 1.937, "Ru_pv and Tl_d at 400 eV": 57.19, "Ru_sv_GW and Tl_sv_GW at 900 eV": 84.09}, "error_in_%": {"Ru and Tl at 400 eV": -97.6, "Ru_pv and Tl_d at 400 eV": -27.8, "Ru_sv_GW and Tl_sv_GW at 900 eV": 6.2}}, {"distance_Å": 1.4, "all_electrons_eV": 51.57, "VASP_eV": {"Ru and Tl at 400 eV": 1.583, "Ru_pv and Tl_d at 400 eV": 39.7, "Ru_sv_GW and Tl_sv_GW at 900 eV": 53.65}, "error_in_%": {"Ru and Tl at 400 eV": -96.9, "Ru_pv and Tl_d at 400 eV": -23.0, "Ru_sv_GW and Tl_sv_GW at 900 eV": 4.0}}, {"distance_Å": 1.5, "all_electrons_eV": 33.29, "VASP_eV": {"Ru and Tl at 400 eV": 1.588, "Ru_pv and Tl_d at 400 eV": 27.43, "Ru_sv_GW and Tl_sv_GW at 900 eV": 34.05}, "error_in_%": {"Ru and Tl at 400 eV": -95.2, "Ru_pv and Tl_d at 400 eV": -17.6, "Ru_sv_GW and Tl_sv_GW at 900 eV": 2.3}}, {"distance_Å": 1.6, "all_electrons_eV": 21.07, "VASP_eV": {"Ru and Tl at 400 eV": 1.49, "Ru_pv and Tl_d at 400 eV": 18.5, "Ru_sv_GW and Tl_sv_GW at 900 eV": 21.33}, "error_in_%": {"Ru and Tl at 400 eV": -92.9, "Ru_pv and Tl_d at 400 eV": -12.2, "Ru_sv_GW and Tl_sv_GW at 900 eV": 1.2}}, {"distance_Å": 1.8, "all_electrons_eV": 7.29, "VASP_eV": {"Ru and Tl at 400 eV": 0.539, "Ru_pv and Tl_d at 400 eV": 7.072, "Ru_sv_GW and Tl_sv_GW at 900 eV": 7.349}, "error_in_%": {"Ru and Tl at 400 eV": -92.6, "Ru_pv and Tl_d at 400 eV": -3.0, "Ru_sv_GW and Tl_sv_GW at 900 eV": 0.8}}, {"distance_Å": 2.0, "all_electrons_eV": 1.19, "VASP_eV": {"Ru and Tl at 400 eV": -0.787, "Ru_pv and Tl_d at 400 eV": 1.268, "Ru_sv_GW and Tl_sv_GW at 900 eV": 1.213}}, {"distance_Å": 2.2, "all_electrons_eV": -1.305, "VASP_eV": {"Ru and Tl at 400 eV": -1.795, "Ru_pv and Tl_d at 400 eV": -1.254, "Ru_sv_GW and Tl_sv_GW at 900 eV": -1.29}}, {"distance_Å": 2.4, "all_electrons_eV": -2.164, "VASP_eV": {"Ru and Tl at 400 eV": -2.281, "Ru_pv and Tl_d at 400 eV": -2.135, "Ru_sv_GW and Tl_sv_GW at 900 eV": -2.15}}]}, "notes_on_the_results": {"doubts": ["CCSD(T) isn't given at 2 Å, where it probably missed its lowest state.", "CCSD(T) isn't given at 2.4 Å, where its two bases seem to have ended in unlike determinants.", "At 1.5, 1.6 Å a coupled-cluster amplitude is over 0.25, so one determinant describes the pair poorly, and MP2 and CCSD(T) are less sure there.", "At 1.8 Å MP2 is over 1.5 eV and over 10% from CCSD(T), so its second order isn't enough there."]}, "run_times": ["a free atom's levels in PySCF, in r²SCAN and then Hartree–Fock, to choose its frozen core, 2 runs (1 atoms): 9 to 31 s each on 16 vCPUs (AMD EPYC).", "all-electron runs of a free atom in PySCF: a search of its configurations in r²SCAN, and then LDA, PBE0, ωB97M-V, Hartree–Fock, MP2 and CCSD(T), 2 runs (1 atoms): 54 to 635 s each on 16 vCPUs (AMD EPYC).", "all-electron runs of the pair at each distance in PySCF: a search of its configurations in r²SCAN, and then LDA, PBE0, ωB97M-V, Hartree–Fock, MP2 and CCSD(T) (2 atoms): 16,318 s on 32 vCPUs (Intel Xeon).", "a search of the pair's configurations, in all-electron Hartree–Fock in PySCF (2 atoms): 9,308 s on 32 vCPUs (Intel Xeon).", "all-electron runs of a free atom in PySCF, from each high-spin filling of its s and d orbitals: r²SCAN, LDA, PBE0, ωB97M-V, Hartree–Fock, MP2 and CCSD(T) (1 atoms): 484 s on 16 vCPUs (AMD EPYC).", "all-electron r²SCAN single points without spin in PySCF, of the pair and its atoms (2 atoms): 385 s on 16 vCPUs (AMD EPYC)."]}